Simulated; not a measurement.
{"formula": "K2SnI4", "space_group": "Cmmm", "property": "Mössbauer parameters", "of": {"nucleus": "119Sn"}, "method": {"name": "r²SCAN+rVV10", "program": "dft", "known_error": "In our tests its isomer shifts missed 27 measured ones by 0.12 mm/s on average, and its splittings were typically a quarter off, and too large for tin(II)."}, "notes": ["The parameters are for atoms at rest. Velocities are for the γ ray of 23.87 keV. The splitting has the sign of eQVzz, for the excited level's tabulated quadrupole moment Q of −132 mb (Stone, IAEA, INDC(NDS)-0833, 2021).", "The isomer shift is against CaSnO₃ or SnO₂, from the density at the nucleus by a straight line that is fitted to the measured shifts of 27 sites. How well it ranks similar crystals hasn't been tested.", "Spin–orbit coupling is left out, which can move the gradients at and beside Sn and I. In our tests it moved some heavy elements' by next to nothing, and Bi's in Bi₂Se₃ by over half.", "The remaining notes are on the crystal's structure and ground state.", "The gap of a halide in r²SCAN+rVV10 is typically 25 to 35% too narrow, by our tests.", "With spin–orbit coupling a gap in r²SCAN+rVV10 is usually too narrow, so it needn't be nearer the real one than the gap without."], "values": {"sites": {"Sn": {"isomer_shift_mm_per_s": 4.07, "quadrupole_splitting_mm_per_s": -0.11, "Vzz_1e21_V_per_m2": 1.19, "asymmetry": 0.74, "Vzz_axis": "along a"}}}, "structure": {"cell": {"a": 10.074, "b": 13.812, "c": 4.685}, "sites": [["K", "4e", 0.25, 0.25, 0], ["Sn", "2c", 0.5, 0, 0.5], ["I", "4g", 0.2803, 0, 0], ["I", "4j", 0, 0.2684, 0.5]], "relaxed_in": "r²SCAN+rVV10", "starting_structure": "a calculated one from the Alexandria database"}, "ground_state": {"method": "r²SCAN+rVV10", "program": "dft", "energy_above_hull_meV_per_atom": 23, "magnetic_order": "none"}, "notes_on_the_results": {"notes": ["By Löwdin's projections, Sn's valence shell holds 1.97 s and 1.65 p electrons, of which the p orbital along the axis of Vzz holds 0.54 electrons, and the two across it 0.55 each on average. These counts move charge from anions to cations, so they compare only between sites with like neighbours, and to about 0.03 electron. In our tests an imbalance of under 0.2 electron followed the gradient poorly. In a few test crystals an s electron was worth about +3.6 mm/s of shift, and a p electron −0.4."]}, "run_times": {"this_property": ["r²SCAN+rVV10 single point with electric field gradients (7 atoms, 120 k-points): 12 s on 4 vCPUs (AMD EPYC).", "r²SCAN+rVV10 single point (7 atoms, 120 k-points): 13 s on 4 vCPUs (AMD EPYC).", "Together these used 1.7 vCPU-minutes."]}}